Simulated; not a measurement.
{"formula": "YSi2", "space_group": "I4_1/amd", "property": "core-level binding energy in X-ray photoemission", "of": {"line": "Si 2p3/2"}, "method": {"name": "HSE06 without the valence electrons' spin–orbit coupling, with a core electron lifted to the Fermi level on one atom in a supercell of 54 atoms, and the valence electrons relaxed (ΔSCF)", "program": "dft", "known_error": "In our tests without moments, this calculation in HSE06 missed 25 measured lines of B to Ti by 0.45 eV on average, mostly on the low side."}, "notes": ["The energies are the calculation's own, with no measured line to set their scale. In the supercell, the DFT code's search for a lower state of the electrons was off. Satellites, vibrations and surfaces are left out."], "caution": "The crystal's structure or ground state is in some doubt; see the notes after the results.", "structure": {"origin_choice": 2, "cell": {"a": 4.01, "c": 14.326}, "sites": [["Y", "4a", 0, 0.75, 0.125], ["Si", "8e", 0, 0.25, 0.2922]], "relaxed_in": "r²SCAN", "starting_structure": "a calculated one from the Materials Project"}, "values": {"binding_energy_from_the_fermi_level_eV": 99.38, "counted_from": "the Fermi level"}, "ground_state": {"method": "r²SCAN", "program": "dft", "energy_above_hull_meV_per_atom": 78, "magnetic_order": "none"}, "notes_on_the_results": {"notes": ["The same calculation in plain r²SCAN gives 100.97 eV. Part of that difference is the core's own, and alike in all of the element's crystals.", "The remaining notes are on the crystal's structure and ground state.", "Learned potentials relaxed some other structures of this formula and put them higher, and DFT didn't calculate them, so one may still be lower."]}, "run_times": {"this_property": ["HSE06 single point (6 atoms, 243 k-points): 24 s on 16 vCPUs (AMD EPYC).", "HSE06 ΔSCF core-level binding energy from a ground state and a spin-polarised core-hole run (54 atoms, 3×3×3 k-mesh): 23 min on 32 vCPUs (Intel Xeon).", "r²SCAN single point (6 atoms, 243 k-points): 3 s on 4 vCPUs (Intel Xeon).", "r²SCAN ΔSCF core-level binding energy from a ground state and a spin-polarised core-hole run (54 atoms, 3×3×3 k-mesh): 61 s on 16 vCPUs (AMD EPYC).", "Together these used 13 vCPU-hours."]}}